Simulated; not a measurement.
{"formula": "SnSe5", "space_group": "C2/m", "property": "band gap under pressure", "method": {"name": "r²SCAN+rVV10, from cells of slightly less and more volume with the shape and atoms relaxed, at 0 K", "program": "dft", "known_error": "In our tests of r²SCAN on nine mostly stiff crystals without moments, the gap's dE/d ln V was on average 1.0 eV from the measured one and its dE/dP 7 meV per GPa, though a soft crystal's error per GPa can be many times that."}, "notes": ["Its molecules, chains or layers are only weakly bound to one another, so the modulus, and any slope per GPa, is rough.", "The slopes leave out spin–orbit coupling, which can change them."], "caution": "The crystal's structure or ground state is in some doubt; see the notes after the results.", "values": {"gap_slope_with_pressure_meV_per_GPa": -122, "gap_slope_with_log_volume_eV": 3.37, "least_direct_gap_slope_with_log_volume_eV": 1.37, "hydrostatic_bulk_modulus_GPa": 27.6}, "structure": {"cell": {"a": 12.601, "b": 3.793, "c": 6.462, "beta": 100.25}, "sites": [["Sn", "2a", 0, 0, 0], ["Se", "2d", 0, 0.5, 0.5], ["Se", "4i", 0.127, 0, 0.3845], ["Se", "4i", 0.372, 0, 0.1244]], "relaxed_in": "r²SCAN+rVV10", "starting_structure": "a calculated one from the Open Quantum Materials Database"}, "ground_state": {"method": "r²SCAN+rVV10", "program": "dft", "energy_above_hull_meV_per_atom": 102, "band_gap_eV": 0.49, "band_gap_with_spin_orbit_eV": 0.48, "magnetic_order": "none"}, "notes_on_the_results": {"notes": ["With 2% less and more volume (steps of 0.02 in ln V), and the shape and atoms relaxed, the pressure changes by +0.62 and −0.49 GPa, which is a bulk modulus of 27.6 GPa. Each 1% of volume changes a by 0.72%, b by 0.12% and c by 0.15%, and the angles too.", "The r²SCAN+rVV10 gap changes by −71 meV when squeezed and by +64 meV when stretched, so dE/d ln V is 3.37 eV and dE/dP is −121.8 meV per GPa.", "The least direct gap changes by −28 meV when squeezed and by +27 meV when stretched, so its dE/d ln V is 1.37 eV and its dE/dP is −49.7 meV per GPa.", "The remaining notes are on the crystal's structure and ground state.", "The crystal's relaxation began in space group P-1 with 6 atoms in the primitive cell, and ended within 0.03 Å of the higher symmetry of space group C2/m.", "In r²SCAN+rVV10, a gap as narrow as this crystal's is often half the real one, or less."]}, "run_times": {"this_property": ["r²SCAN+rVV10 relaxation in a fixed cell, 9 runs (6 atoms, 288 k-points): from 9 s (1 step) to 21 s (4 steps) on 16 vCPUs (AMD EPYC), summing to 2.3 min.", "r²SCAN+rVV10 single point with band energies, 2 runs (6 atoms, 168 k-points, bands at 72 k-points): 7 to 8 s each on 16 vCPUs (AMD EPYC).", "r²SCAN+rVV10 single point with band energies (6 atoms, 128 k-points, bands at 72 k-points): 14 s on 4 vCPUs (AMD EPYC).", "Together these used 42 vCPU-minutes."]}}